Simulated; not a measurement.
{"formula": "CsNbV2O8", "space_group": "P2_1/m", "property": "Bader charges", "method": {"name": "r²SCAN, with Bader's analysis of the density", "program": "our DFT code", "known_error": "In our tests on over 100 crystals, our DFT code's and VASP's mean charges of an element differed by 0.01 e in the median, and by about 0.3 e at most, in perchlorates, where our DFT code's match a calculation with all the electrons."}, "notes": ["Sites are numbered by element in the order of the structure's list, and are given only where an element's atoms differ by 0.05 e or more.", "A Bader charge is not an oxidation state: in a salt it's usually smaller, and in an alloy it also counts how the atoms share the space.", "Our own script averages the atoms' charges, and gives any maximum of the density on a bond between two like atoms of a non-metal or metalloid to those atoms.", "The remaining notes are on the crystal's structure and ground state.", "In a chromate or an alkali metal's vanadate, the gap in r²SCAN can be too wide, as four were by 15 to 23% in our tests."], "structure": {"cell": {"a": 9.089, "b": 5.639, "c": 16.676, "beta": 105.87}, "sites": [["Cs", "2e", 0.0836, 0.25, 0.1193], ["Cs", "2e", 0.8979, 0.25, 0.3906], ["Nb", "2e", 0.4229, 0.25, 0.3466], ["Nb", "2e", 0.5599, 0.25, 0.1512], ["V", "2e", 0.1868, 0.25, 0.7932], ["V", "2e", 0.3476, 0.25, 0.5549], ["V", "2e", 0.6682, 0.25, 0.9601], ["V", "2e", 0.8213, 0.25, 0.6602], ["O", "2e", 0.0245, 0.25, 0.7047], ["O", "2e", 0.1312, 0.25, 0.8766], ["O", "2e", 0.1656, 0.25, 0.5462], ["O", "2e", 0.3784, 0.25, 0.4583], ["O", "2e", 0.4582, 0.25, 0.2383], ["O", "2e", 0.6786, 0.25, 0.0643], ["O", "2e", 0.7918, 0.25, 0.561], ["O", "2e", 0.8409, 0.25, 0.9503], ["O", "4f", 0.2554, 0.0056, 0.3096], ["O", "4f", 0.2908, 0.5055, 0.789], ["O", "4f", 0.4261, 0.0041, 0.0886], ["O", "4f", 0.4268, 0.5017, 0.6128]], "relaxed_in": "r²SCAN", "starting_structure": "a calculated one from the Materials Project"}, "values": {"mean_charges_e": {"Cs": 0.92, "Nb": 2.96, "V": 2.28, "O": -1.05}, "charges_of_unlike_sites_e": {"O1": -1.12, "O2": -0.86, "O3": -0.92, "O4": -1.07, "O5": -1.14, "O6": -1.08, "O7": -0.86, "O8": -0.93, "O9": -1.11, "O10": -1.1, "O11": -1.11, "O12": -1.1}, "mean_basin_volumes_Å3": {"Cs": 36.6, "Nb": 8.9, "V": 7.8, "O": 17.4}}, "ground_state": {"method": "r²SCAN", "program": "our DFT code", "energy_above_hull_meV_per_atom": 0, "magnetic_order": "none"}, "notes_on_the_results": {"notes": ["The basins leave out 2% of the cell, where the density is under 0.001 electrons per bohr³."]}, "run_times": {"this_property": ["Our DFT code, r²SCAN single point with Bader charges (48 atoms, 60 k-points): 49 s on 16 vCPUs (AMD EPYC)."]}}